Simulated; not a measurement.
{"material": "TaGe₂ on GaN(000-1)", "family": "contacts to nitride semiconductors", "design": {"semiconductor": "GaN", "face": "(000-1)", "contact": "TaGe2"}, "name": "TaGe₂ on GaN(000-1)", "semiconductor": "GaN", "semiconductor_face": "(000-1)", "contact": "TaGe2", "contact_structure": "CrSi₂ type", "contact_space_group": "P6_222", "spin": "none, so any magnetic order is left out", "terminating_element": null, "segregated_element": null, "method": "Periodic cells of alternating semiconductor and contact, each with two interfaces and its own orientation of the contact, which takes the strain. The learned potential PET-MAD chose each cell's endings and arrangement. Our DFT code then relaxed all but the semiconductor's middle in r²SCAN (PAW, 480 eV). A barrier joins r²SCAN's Fermi level to the bulk's HSE06 band edges through the electrostatic potential in that middle, with spin–orbit coupling in the valence edge. It is the named face's, and the interface energy is the mean of that face's and the opposite one's. The interface energy is against the bulk semiconductor and the strained contact, whose strain energy is the learned potential's, at the chemical potentials given, which are in the middle of any range that is left free, and against the pure element for any added atoms. That with no reservoir has each cell at the potentials that favour it least, of those that the two crystals allow. A relaxation has settled once its forces are under 0.12 eV/Å and the next step promises under 0.03 eV, or once they are under 0.35 eV/Å and two steps have gained under 0.03 eV.", "check_against_measurements": {"summary": "This method failed its comparison with measurements on such contacts. Against published electron barriers of 13 contacts on GaN and AlN, it was 1.16 eV off (root mean square), though studies of n-type and p-type layers differ by more than that among themselves. Within one study, the difference between two contacts was 1.00 eV off, which is worse than the 0.42 eV of predicting none. AlGaN₂, BN, most compounds and interface energies are unchecked. That comparison came before the search was made to favour stoichiometric faces, and a rerun of most of its cases was still worse than predicting none. The calculated gaps of GaN and AlN are 3.15 and 5.61 eV, against a measured 3.43 (Liu et al., MRS Proceedings) and 6.02 (Physical Review B 82, 075208, 2010). So these values are this method's, and aren't known to be a real contact's.", "properties": {}}, "notes": ["on this polar face the barrier is rough, as the potential's slope in the semiconductor's middle is followed in a straight line to the face", "every interface is clean and at 0 K; the search lets the outer 3 to 4 Å of each crystal mix, which for a reactive metal can take up most or all of the contact, as that may be only 11 Å thick", "the search is short and can miss the lowest arrangement, and the barriers have no image lowering or band bending", "the k-mesh is shifted to leave out the zone's centre, so states at a band's very edge aren't sampled; a negative barrier means that the Fermi level lies in the band, and its size is rough", "VASP supplied the band edges' small steps from the k-mesh to the true extrema, and the spin–orbit shift", "in choosing the cells, any more or less N than a stoichiometric face has was priced at whichever end of the semiconductor's range of chemical potentials favours it least", "the search could add or remove outer atoms, so the element that meets the contact needn't be the one that usually ends this face"], "electron_barrier_eV": 0.63, "hole_barrier_eV": 2.52, "hse06_band_gap_eV": 3.15, "interface_energy_J_per_m2": 1.89, "interface_energy_with_no_reservoir_J_per_m2": 1.99, "values_are": "means over the cells", "cells_without_a_result": 0, "barrier_standard_error_eV": 0.19, "barrier_standard_error_is": "from the 0.27 eV by which such a contact's cells usually scatter", "chemical_potentials_against_the_elements_eV": {"Ga": -0.65, "N": -0.65, "Ta": -0.3, "Ge": -0.15}, "cells": [{"contact_face": "(0001)", "contact_strains_percent": [-2.0, -2.0], "area_angstrom2": 61.6, "formula": "Ga63Ge40N64Ta21", "electron_barrier_eV": 0.76, "hole_barrier_eV": 2.39, "interface_energy_J_per_m2": 1.85, "rough_electron_barrier_at_the_opposite_face_eV": 1.43, "k_mesh": [4, 4, 1], "largest_force_eV_per_angstrom": 0.098, "relaxation_settled": true, "thickest_mixed_layer_angstrom": 0.7, "contact_atoms": 61, "contact_atoms_over_3.6_angstrom_from_the_semiconductors": 39, "structure_from_the_learned_potential": {"lattice_angstrom": [[6.377, 5.523, 0.0], [-7.971, 2.761, 0.0], [-0.517, -2.715, 39.773]], "species": ["Ge", "Ge", "Ge", "Ge", "Ge", "Ta", "Ta", "Ge", "Ta", "Ta", "Ta", "Ta", "Ge", "Ge", "Ge", "Ge", "Ge", "Ge", "N", "Ga", "Ga", "Ga", "Ga", "Ga", "Ga", "Ga", "N", "N", "N", "N", "N", "N", "Ga", "Ga", "Ga", "Ga", "Ga", "Ga", "N", "N", "N", "Ga", "N", "N", "N", "N", "Ga", "Ga", "Ga", "Ga", "Ga", "Ga", "Ga", "N", "N", "N", "N", "N", "N", "N", "Ga", "Ga", "Ga", "Ga", "Ga", "Ga", "Ga", "N", "N", "N", "N", "N", "N", "N", "Ga", "Ga", "Ga", "Ga", "Ga", "Ga", "Ga", "N", "N", "N", "N", "N", "N", "N", "Ga", "Ga", "Ga", "Ga", "Ga", "Ga", "Ga", "N", "N", "N", "N", "N", "N", "N", "Ga", "Ga", "Ga", "Ga", "Ga", "Ga", "Ga", "N", "N", "N", "N", "N", "N", "N", "Ga", "Ga", "Ga", "Ga", "Ga", "Ga", "Ga", "N", "N", "N", "N", "N", "N", "N", "Ga", "Ga", "Ga", "Ga", "Ga", "Ga", "Ga", "N", "N", "N", "N", "N", "N", "N", "Ge", "Ge", "Ge", "Ge", "Ta", "Ta", "Ta", "N", "Ge", "Ta", "Ge", "Ge", "Ge", "Ge", "Ge", "Ta", "Ta", "Ge", "Ge", "Ge", "Ge", "Ge", "Ge", "Ta", "Ta", "Ta", "Ta", "Ta", "Ta", "Ge", "Ge", "Ge", "Ge", "Ge", "Ge", "Ge", "Ge", "Ge", "Ta", "Ta", "Ta", "Ge", "Ge", "Ge"], "cartesian_positions_angstrom": [[1.804, 5.979, -15.631], [4.625, 5.057, -15.621], [-0.188, 4.126, -15.561], [-2.951, 5.024, -15.549], [0.275, 1.355, -15.513], [2.435, 3.217, -15.576], [-2.382, 2.282, -15.554], [-5.005, 3.233, -15.479], [-0.781, 6.889, -15.555], [3.211, 5.519, -13.568], [-1.558, 4.575, -13.412], [-6.362, 3.681, -13.195], [-2.159, 7.363, -13.231], [1.156, 3.7, -13.229], [-3.687, 2.702, -13.206], [-1.046, 1.862, -13.222], [-4.175, 5.521, -13.2], [0.552, 6.398, -13.211], [-6.362, 3.674, -10.912], [3.194, 5.52, -10.883], [1.619, 2.85, -10.802], [-1.579, 2.797, -10.783], [-0.059, 5.52, -10.78], [6.312, 5.484, -10.777], [-4.713, 2.7, -10.751], [-3.169, 5.494, -10.706], [-1.574, 0.947, -10.094], [0.019, 3.684, -10.072], [1.56, 6.425, -10.095], [3.208, 3.661, -10.072], [-3.191, 3.663, -10.047], [-1.61, 6.455, -10.036], [-1.607, 0.932, -8.148], [1.588, 6.414, -8.145], [-0.007, 3.684, -8.121], [3.206, 3.687, -8.13], [-3.176, 3.681, -8.095], [-1.592, 6.43, -8.091], [-4.775, 2.742, -7.482], [6.362, 5.521, -7.477], [1.599, 2.772, -7.479], [-6.376, 3.679, -7.769], [-3.19, 5.518, -7.466], [3.19, 5.523, -7.491], [-1.59, 2.756, -7.474], [0.002, 5.515, -7.471], [-4.759, 2.741, -5.475], [-3.19, 5.518, -5.508], [-1.588, 2.759, -5.514], [0.001, 5.523, -5.513], [-0.026, -0.011, -5.474], [1.598, 2.79, -5.476], [3.19, 5.524, -5.526], [-6.376, 3.681, -4.91], [3.194, 3.687, -4.882], [-3.183, 3.678, -4.882], [-1.596, 6.437, -4.882], [-1.602, 0.922, -4.881], [-0.002, 3.684, -4.88], [1.596, 6.432, -4.881], [-6.377, 3.682, -2.917], [3.188, 3.682, -2.917], [-3.188, 3.682, -2.917], [-1.594, 6.443, -2.917], [-1.594, 0.92, -2.917], [0.0, 3.682, -2.917], [1.594, 6.443, -2.917], [-4.783, 2.761, -2.277], [-3.188, 5.522, -2.277], [-1.594, 2.761, -2.277], [0.0, 5.522, -2.277], [0.0, 0.0, -2.277], [1.594, 2.761, -2.277], [3.188, 5.522, -2.277], [-4.783, 2.761, -0.32], [-3.188, 5.522, -0.32], [-1.594, 2.761, -0.32], [0.0, 5.522, -0.32], [0.0, 0.0, -0.32], [1.594, 2.761, -0.32], [3.188, 5.522, -0.32], [-6.377, 3.682, 0.32], [3.188, 3.682, 0.32], [-3.188, 3.682, 0.32], [-1.594, 6.443, 0.32], [-1.594, 0.92, 0.32], [0.0, 3.682, 0.32], [1.594, 6.443, 0.32], [-6.377, 3.682, 2.277], [3.188, 3.682, 2.277], [-3.188, 3.682, 2.277], [-1.594, 6.443, 2.277], [-1.594, 0.92, 2.277], [0.0, 3.682, 2.277], [1.594, 6.443, 2.277], [-4.783, 2.761, 2.917], [-3.188, 5.522, 2.917], [-1.594, 2.761, 2.917], [0.0, 5.522, 2.917], [0.0, 0.0, 2.917], [1.594, 2.761, 2.917], [3.188, 5.522, 2.917], [-4.781, 2.764, 4.87], [-3.184, 5.528, 4.855], [-1.594, 2.765, 4.861], [-0.001, 5.526, 4.862], [-0.003, 0.004, 4.861], [1.597, 2.762, 4.863], [3.19, 5.521, 4.858], [-6.385, 3.682, 5.512], [3.196, 3.68, 5.517], [-3.184, 3.695, 5.514], [-1.597, 6.447, 5.52], [-1.599, 0.924, 5.514], [0.0, 3.684, 5.507], [1.598, 6.437, 5.509], [-0.003, 3.689, 7.443], [3.21, 3.68, 7.456], [1.605, 6.422, 7.448], [-3.176, 3.712, 7.452], [-1.604, 0.92, 7.453], [-1.606, 6.454, 7.462], [-6.397, 3.682, 7.453], [-4.773, 2.761, 8.024], [1.603, 2.778, 8.084], [-0.014, 5.53, 8.096], [-1.597, 2.763, 8.1], [3.202, 5.501, 8.135], [6.35, 5.522, 8.131], [-3.18, 5.543, 8.19], [-4.77, 2.745, 9.923], [1.598, 2.779, 10.006], [-0.008, 5.523, 10.028], [-1.597, 2.768, 10.035], [3.228, 5.486, 10.088], [6.303, 5.53, 10.085], [-3.159, 5.582, 10.164], [-6.388, 3.664, 10.503], [1.616, 6.422, 10.56], [0.004, 3.692, 10.655], [-3.203, 3.707, 10.654], [-1.639, 0.976, 10.809], [-1.526, 6.462, 10.882], [3.164, 3.654, 10.9], [-6.215, 3.548, 12.411], [1.782, 6.524, 12.503], [-3.556, 3.696, 12.571], [0.024, 3.416, 12.648], [2.742, 3.106, 12.914], [-0.939, 6.74, 12.916], [-1.871, 1.365, 12.939], [5.679, 5.367, 13.184], [0.594, 7.463, 15.081], [1.08, 4.637, 15.013], [-1.614, 5.462, 15.069], [1.635, 1.866, 15.1], [-1.004, 2.751, 15.112], [3.822, 3.754, 15.159], [3.174, 6.435, 15.186], [5.881, 5.549, 15.267], [-3.643, 3.706, 15.244], [-1.806, 6.874, 17.416], [-3.433, 2.292, 17.423], [1.344, 3.259, 17.347], [-3.94, 5.138, 17.407], [0.852, 6.033, 17.357], [-0.736, 1.468, 17.439], [-6.072, 3.265, 17.432], [-1.289, 4.172, 17.412], [3.493, 5.09, 17.456], [2.692, 2.802, 19.665], [-0.488, 6.473, 19.678], [-2.089, 1.87, 19.68], [0.567, 0.984, 19.683], [-2.624, 4.655, 19.674], [2.144, 5.586, 19.676], [-4.742, 2.764, 19.681], [0.049, 3.687, 19.674], [4.852, 4.611, 19.675], [1.626, 1.888, 21.935], [-1.572, 5.571, 21.949], [3.202, 6.478, 21.945], [5.893, 5.551, 21.941], [-3.674, 3.707, 21.931], [1.09, 4.649, 21.935], [0.597, 7.378, 21.953], [-1.01, 2.777, 21.953], [3.782, 3.715, 21.93]]}, "structure_relaxed_in_r2scan": {"lattice_angstrom": [[6.377, 5.523, 0.0], [-7.971, 2.761, 0.0], [-0.577, -2.614, 39.817]], "species": ["Ge", "Ge", "Ge", "Ge", "Ge", "Ta", "Ta", "Ge", "Ta", "Ta", "Ta", "Ta", "Ge", "Ge", "Ge", "Ge", "Ge", "Ge", "N", "Ga", "Ga", "Ga", "Ga", "Ga", "Ga", "Ga", "N", "N", "N", "N", "N", "N", "Ga", "Ga", "Ga", "Ga", "Ga", "Ga", "N", "N", "N", "Ga", "N", "N", "N", "N", "Ga", "Ga", "Ga", "Ga", "Ga", "Ga", "Ga", "N", "N", "N", "N", "N", "N", "N", "Ga", "Ga", "Ga", "Ga", "Ga", "Ga", "Ga", "N", "N", "N", "N", "N", "N", "N", "Ga", "Ga", "Ga", "Ga", "Ga", "Ga", "Ga", "N", "N", "N", "N", "N", "N", "N", "Ga", "Ga", "Ga", "Ga", "Ga", "Ga", "Ga", "N", "N", "N", "N", "N", "N", "N", "Ga", "Ga", "Ga", "Ga", "Ga", "Ga", "Ga", "N", "N", "N", "N", "N", "N", "N", "Ga", "Ga", "Ga", "Ga", "Ga", "Ga", "Ga", "N", "N", "N", "N", "N", "N", "N", "Ga", "Ga", "Ga", "Ga", "Ga", "Ga", "Ga", "N", "N", "N", "N", "N", "N", "N", "Ge", "Ge", "Ge", "Ge", "Ta", "Ta", "Ta", "N", "Ge", "Ta", "Ge", "Ge", "Ge", "Ge", "Ge", "Ta", "Ta", "Ge", "Ge", "Ge", "Ge", "Ge", "Ge", "Ta", "Ta", "Ta", "Ta", "Ta", "Ta", "Ge", "Ge", "Ge", "Ge", "Ge", "Ge", "Ge", "Ge", "Ge", "Ta", "Ta", "Ta", "Ge", "Ge", "Ge"], "cartesian_positions_angstrom": [[1.863, 5.897, -15.627], [4.663, 4.982, -15.627], [-0.128, 4.063, -15.57], [-2.893, 4.978, -15.501], [0.318, 1.284, -15.543], [2.502, 3.15, -15.588], [-2.32, 2.214, -15.609], [-4.909, 3.138, -15.482], [-0.726, 6.819, -15.552], [3.268, 5.477, -13.574], [-1.476, 4.451, -13.414], [-6.294, 3.6, -13.326], [-2.09, 7.358, -13.135], [1.248, 3.626, -13.192], [-3.526, 2.598, -13.056], [-0.983, 1.769, -13.266], [-4.177, 5.441, -13.104], [0.593, 6.324, -13.138], [-6.402, 3.705, -10.088], [3.173, 5.537, -10.872], [1.608, 2.803, -10.72], [-1.624, 2.793, -10.757], [-0.064, 5.545, -10.736], [6.356, 5.503, -10.712], [-4.808, 2.756, -10.731], [-3.212, 5.5, -10.648], [-1.595, 0.948, -10.085], [-0.015, 3.697, -10.074], [1.557, 6.446, -10.065], [3.184, 3.698, -10.025], [-3.222, 3.671, -10.014], [-1.636, 6.446, -10.006], [-1.609, 0.933, -8.137], [1.581, 6.446, -8.127], [-0.018, 3.691, -8.111], [3.178, 3.702, -8.096], [-3.21, 3.686, -8.075], [-1.611, 6.449, -8.068], [-4.809, 2.764, -7.457], [6.362, 5.538, -7.46], [1.578, 2.772, -7.461], [-6.393, 3.694, -8.1], [-3.206, 5.529, -7.437], [3.179, 5.542, -7.46], [-1.607, 2.768, -7.46], [-0.009, 5.526, -7.455], [-4.795, 2.762, -5.508], [-3.198, 5.527, -5.497], [-1.6, 2.764, -5.512], [-0.004, 5.525, -5.509], [-0.009, 0.009, -5.51], [1.586, 2.767, -5.511], [3.183, 5.532, -5.515], [-6.384, 3.688, -4.864], [3.179, 3.69, -4.864], [-3.197, 3.682, -4.865], [-1.599, 6.449, -4.865], [-1.601, 0.926, -4.863], [-0.008, 3.685, -4.864], [1.588, 6.446, -4.863], [-6.377, 3.682, -2.917], [3.188, 3.682, -2.917], [-3.188, 3.682, -2.917], [-1.594, 6.443, -2.917], [-1.594, 0.92, -2.917], [0.0, 3.682, -2.917], [1.594, 6.443, -2.917], [-4.783, 2.761, -2.277], [-3.188, 5.522, -2.277], [-1.594, 2.761, -2.277], [0.0, 5.522, -2.277], [0.0, 0.0, -2.277], [1.594, 2.761, -2.277], [3.188, 5.522, -2.277], [-4.783, 2.761, -0.32], [-3.188, 5.522, -0.32], [-1.594, 2.761, -0.32], [0.0, 5.522, -0.32], [0.0, 0.0, -0.32], [1.594, 2.761, -0.32], [3.188, 5.522, -0.32], [-6.377, 3.682, 0.32], [3.188, 3.682, 0.32], [-3.188, 3.682, 0.32], [-1.594, 6.443, 0.32], [-1.594, 0.92, 0.32], [0.0, 3.682, 0.32], [1.594, 6.443, 0.32], [-6.377, 3.682, 2.277], [3.188, 3.682, 2.277], [-3.188, 3.682, 2.277], [-1.594, 6.443, 2.277], [-1.594, 0.92, 2.277], [0.0, 3.682, 2.277], [1.594, 6.443, 2.277], [-4.783, 2.761, 2.917], [-3.188, 5.522, 2.917], [-1.594, 2.761, 2.917], [0.0, 5.522, 2.917], [0.0, 0.0, 2.917], [1.594, 2.761, 2.917], [3.188, 5.522, 2.917], [-4.782, 2.757, 4.877], [-3.184, 5.52, 4.861], [-1.595, 2.758, 4.868], [-0.001, 5.518, 4.868], [-0.004, -0.004, 4.867], [1.595, 2.754, 4.87], [3.191, 5.514, 4.865], [-6.384, 3.674, 5.511], [3.196, 3.672, 5.506], [-3.185, 3.687, 5.51], [-1.597, 6.44, 5.513], [-1.597, 0.917, 5.509], [0.0, 3.677, 5.504], [1.598, 6.43, 5.503], [-0.004, 3.677, 7.453], [3.209, 3.668, 7.455], [1.606, 6.408, 7.453], [-3.176, 3.696, 7.461], [-1.602, 0.908, 7.463], [-1.603, 6.444, 7.467], [-6.397, 3.666, 7.466], [-4.773, 2.745, 8.025], [1.605, 2.762, 8.069], [-0.011, 5.518, 8.085], [-1.597, 2.754, 8.093], [3.2, 5.488, 8.113], [6.353, 5.509, 8.129], [-3.179, 5.529, 8.169], [-4.782, 2.72, 9.937], [1.603, 2.762, 10.008], [-0.005, 5.508, 10.037], [-1.6, 2.742, 10.049], [3.228, 5.476, 10.089], [6.302, 5.52, 10.112], [-3.163, 5.563, 10.159], [-6.383, 3.651, 10.51], [1.619, 6.401, 10.563], [0.003, 3.675, 10.627], [-3.22, 3.686, 10.642], [-1.646, 0.957, 10.771], [-1.524, 6.436, 10.862], [3.166, 3.635, 10.867], [-6.216, 3.542, 12.447], [1.797, 6.477, 12.53], [-3.484, 3.694, 12.569], [0.058, 3.326, 12.614], [2.775, 3.076, 12.904], [-0.906, 6.749, 12.931], [-1.879, 1.4, 13.004], [5.696, 5.399, 13.155], [0.585, 7.513, 15.083], [1.031, 4.674, 14.94], [-1.614, 5.522, 15.076], [1.642, 1.909, 15.096], [-1.006, 2.799, 15.104], [3.794, 3.786, 15.131], [3.18, 6.492, 15.197], [5.881, 5.564, 15.251], [-3.608, 3.734, 15.234], [-1.833, 6.924, 17.441], [-3.446, 2.33, 17.442], [1.34, 3.304, 17.351], [-3.95, 5.155, 17.407], [0.844, 6.061, 17.359], [-0.735, 1.482, 17.436], [-6.073, 3.3, 17.461], [-1.298, 4.199, 17.423], [3.481, 5.118, 17.466], [2.69, 2.829, 19.693], [-0.49, 6.504, 19.695], [-2.093, 1.899, 19.701], [0.557, 1.026, 19.697], [-2.627, 4.697, 19.687], [2.144, 5.629, 19.696], [-4.75, 2.779, 19.704], [0.042, 3.711, 19.686], [4.83, 4.627, 19.696], [1.613, 1.912, 21.964], [-1.572, 5.598, 21.98], [3.2, 6.523, 21.979], [5.886, 5.578, 21.946], [-3.683, 3.728, 21.943], [1.085, 4.683, 21.942], [0.579, 7.401, 21.994], [-1.019, 2.812, 21.983], [3.78, 3.736, 21.958]]}}, {"contact_face": "(0001)", "contact_strains_percent": [-2.0, -2.0], "area_angstrom2": 61.6, "formula": "Ga63Ge40N63Ta22", "electron_barrier_eV": 0.5, "hole_barrier_eV": 2.65, "interface_energy_J_per_m2": 1.92, "rough_electron_barrier_at_the_opposite_face_eV": 1.21, "k_mesh": [4, 4, 1], "largest_force_eV_per_angstrom": 0.071, "relaxation_settled": true, "thickest_mixed_layer_angstrom": 0.0, "contact_atoms": 62, "contact_atoms_over_3.6_angstrom_from_the_semiconductors": 45, "structure_from_the_learned_potential": {"lattice_angstrom": [[-7.971, -2.761, 0.0], [-1.594, -8.284, 0.0], [-2.524, -4.676, 39.759]], "species": ["Ge", "Ge", "Ge", "Ge", "Ge", "Ta", "Ta", "Ge", "Ta", "Ta", "Ta", "Ge", "Ta", "Ge", "Ge", "Ge", "Ge", "Ge", "N", "Ga", "Ga", "Ga", "Ga", "Ga", "Ga", "Ga", "N", "N", "N", "N", "N", "N", "Ga", "Ga", "Ga", "Ga", "Ga", "Ga", "N", "N", "N", "Ga", "N", "N", "N", "N", "Ga", "Ga", "Ga", "Ga", "Ga", "Ga", "Ga", "N", "N", "N", "N", "N", "N", "N", "Ga", "Ga", "Ga", "Ga", "Ga", "Ga", "Ga", "N", "N", "N", "N", "N", "N", "N", "Ga", "Ga", "Ga", "Ga", "Ga", "Ga", "Ga", "N", "N", "N", "N", "N", "N", "N", "Ga", "Ga", "Ga", "Ga", "Ga", "Ga", "Ga", "N", "N", "N", "N", "N", "N", "N", "Ga", "Ga", "Ga", "Ga", "Ga", "Ga", "Ga", "N", "N", "N", "N", "N", "N", "N", "Ga", "Ga", "Ga", "Ga", "Ga", "Ga", "Ga", "N", "N", "N", "N", "N", "N", "N", "Ga", "Ga", "Ga", "Ga", "Ga", "Ga", "Ga", "N", "N", "N", "N", "N", "N", "N", "Ge", "Ge", "Ge", "Ta", "Ta", "Ta", "Ta", "Ge", "Ge", "Ge", "Ta", "Ge", "Ge", "Ge", "Ta", "Ge", "Ta", "Ge", "Ge", "Ge", "Ta", "Ta", "Ta", "Ge", "Ge", "Ge", "Ge", "Ge", "Ge", "Ge", "Ge", "Ge", "Ta", "Ta", "Ta", "Ge", "Ge", "Ge", "Ta", "Ta", "Ta", "Ge", "Ge", "Ge"], "cartesian_positions_angstrom": [[-7.472, -10.092, -15.631], [-3.614, -3.725, -15.619], [-6.793, -7.38, -15.558], [-1.06, -2.754, -15.545], [-4.238, -6.466, -15.512], [-6.333, -4.598, -15.554], [-4.738, -9.219, -15.577], [-2.06, -8.272, -15.472], [-1.55, -5.519, -15.549], [-4.756, -2.772, -13.565], [-7.908, -6.448, -13.412], [-2.675, -4.573, -13.229], [-3.169, -7.369, -13.19], [-7.359, -3.687, -13.198], [-5.802, -8.381, -13.224], [-2.05, -1.882, -13.198], [-5.304, -5.536, -13.219], [-8.426, -9.176, -13.202], [-3.173, -7.376, -10.91], [-4.779, -2.769, -10.882], [-4.845, -8.351, -10.797], [-6.406, -5.555, -10.788], [-7.999, -8.239, -10.771], [-3.188, -5.451, -10.779], [-7.885, -2.796, -10.747], [-1.562, -2.764, -10.702], [-4.798, -4.638, -10.095], [-7.975, -10.093, -10.09], [-6.37, -7.383, -10.074], [-3.163, -1.851, -10.07], [-1.614, -4.598, -10.037], [-7.96, -4.594, -10.041], [-4.801, -4.603, -8.149], [-7.952, -10.111, -8.142], [-6.384, -7.361, -8.122], [-3.186, -1.863, -8.128], [-1.586, -4.602, -8.091], [-7.967, -4.616, -8.093], [-7.953, -2.764, -7.479], [-3.197, -5.514, -7.477], [-4.794, -8.298, -7.479], [-3.189, -7.369, -7.767], [-1.594, -2.764, -7.465], [-4.785, -2.769, -7.49], [-7.967, -8.287, -7.472], [-6.374, -5.529, -7.473], [-7.97, -8.285, -5.513], [-6.372, -5.528, -5.514], [-4.783, -2.764, -5.526], [-4.806, -8.302, -5.474], [-3.192, -5.495, -5.473], [-1.592, -2.759, -5.507], [0.028, -0.01, -5.473], [-1.59, -4.601, -4.882], [-7.967, -4.608, -4.882], [-7.961, -10.123, -4.881], [-6.381, -7.364, -4.88], [-4.79, -4.598, -4.88], [-3.192, -1.852, -4.882], [-3.189, -7.366, -4.91], [-1.594, -4.602, -2.917], [-7.971, -4.602, -2.917], [-7.971, -10.125, -2.917], [-6.377, -7.363, -2.917], [-4.783, -4.602, -2.917], [-3.188, -1.841, -2.917], [-3.188, -7.363, -2.917], [-7.971, -8.284, -2.277], [-6.377, -5.522, -2.277], [-4.783, -2.761, -2.277], [-4.783, -8.284, -2.277], [-3.188, -5.522, -2.277], [-1.594, -2.761, -2.277], [0.0, 0.0, -2.277], [-7.971, -8.284, -0.32], [-6.377, -5.522, -0.32], [-4.783, -2.761, -0.32], [-4.783, -8.284, -0.32], [-3.188, -5.522, -0.32], [-1.594, -2.761, -0.32], [0.0, 0.0, -0.32], [-1.594, -4.602, 0.32], [-7.971, -4.602, 0.32], [-7.971, -10.125, 0.32], [-6.377, -7.363, 0.32], [-4.783, -4.602, 0.32], [-3.188, -1.841, 0.32], [-3.188, -7.363, 0.32], [-1.594, -4.602, 2.277], [-7.971, -4.602, 2.277], [-7.971, -10.125, 2.277], [-6.377, -7.363, 2.277], [-4.783, -4.602, 2.277], [-3.188, -1.841, 2.277], [-3.188, -7.363, 2.277], [-7.971, -8.284, 2.917], [-6.377, -5.522, 2.917], [-4.783, -2.761, 2.917], [-4.783, -8.284, 2.917], [-3.188, -5.522, 2.917], [-1.594, -2.761, 2.917], [0.0, 0.0, 2.917], [-7.972, -8.278, 4.861], [-6.372, -5.519, 4.859], [-4.779, -2.759, 4.864], [-4.784, -8.275, 4.86], [-3.19, -5.524, 4.857], [-1.592, -2.759, 4.865], [-0.002, 0.002, 4.862], [-1.602, -4.606, 5.512], [-7.964, -4.603, 5.512], [-7.973, -10.121, 5.501], [-6.378, -7.357, 5.517], [-4.778, -4.605, 5.518], [-3.186, -1.83, 5.505], [-3.19, -7.36, 5.521], [-7.977, -10.117, 7.434], [-3.185, -1.813, 7.442], [-1.616, -4.616, 7.45], [-7.95, -4.609, 7.452], [-6.375, -7.346, 7.458], [-4.772, -4.612, 7.46], [-3.197, -7.355, 7.463], [-1.593, -2.767, 8.053], [-4.78, -2.759, 8.052], [-0.005, -0.003, 8.087], [-7.975, -8.27, 8.089], [-4.791, -8.258, 8.13], [-6.356, -5.519, 8.155], [-3.2, -5.532, 8.178], [-1.606, -2.787, 9.963], [-4.781, -2.721, 9.966], [-7.96, -2.766, 10.019], [-7.992, -8.272, 10.017], [-4.779, -8.231, 10.087], [-6.322, -5.514, 10.115], [-3.219, -5.564, 10.151], [-3.18, -1.811, 10.562], [-7.954, -10.113, 10.606], [-7.964, -4.638, 10.624], [-1.624, -4.61, 10.716], [-6.425, -7.37, 10.813], [-4.776, -4.496, 10.821], [-3.145, -7.425, 10.836], [-2.862, -1.766, 12.501], [-8.165, -5.022, 12.52], [-8.109, -9.95, 12.616], [-1.727, -4.506, 12.784], [-4.436, -3.856, 12.843], [-6.964, -7.453, 12.872], [-2.685, -8.005, 12.958], [-4.64, -6.382, 13.129], [-2.781, -3.304, 15.032], [-8.558, -7.977, 15.076], [-6.464, -9.746, 15.08], [-9.112, -10.678, 15.132], [-3.87, -8.841, 15.145], [-5.544, -4.229, 15.133], [-8.086, -5.135, 15.194], [-5.926, -6.966, 15.216], [-3.229, -6.047, 15.237], [-5.164, -2.846, 17.353], [-3.562, -7.474, 17.407], [-8.357, -6.552, 17.381], [-2.473, -1.926, 17.404], [-8.86, -9.277, 17.411], [-5.671, -5.595, 17.424], [-7.769, -3.736, 17.413], [-6.172, -8.394, 17.404], [-2.99, -4.635, 17.406], [-1.419, -2.872, 19.661], [-7.797, -10.234, 19.661], [-4.604, -6.554, 19.672], [-5.123, -9.265, 19.676], [-1.961, -5.574, 19.665], [-6.725, -4.651, 19.669], [-4.082, -3.758, 19.66], [-2.484, -8.36, 19.668], [-7.266, -7.446, 19.657], [-3.812, -8.807, 21.944], [-8.611, -7.889, 21.921], [-5.417, -4.198, 21.935], [-8.059, -5.133, 21.906], [-6.466, -9.755, 21.915], [-3.28, -6.053, 21.944], [-2.737, -3.323, 21.944], [-9.103, -10.68, 21.939], [-5.927, -7.002, 21.922]]}, "structure_relaxed_in_r2scan": {"lattice_angstrom": [[-7.971, -2.761, 0.0], [-1.594, -8.284, 0.0], [-2.56, -4.672, 39.794]], "species": ["Ge", "Ge", "Ge", "Ge", "Ge", "Ta", "Ta", "Ge", "Ta", "Ta", "Ta", "Ge", "Ta", "Ge", "Ge", "Ge", "Ge", "Ge", "N", "Ga", "Ga", "Ga", "Ga", "Ga", "Ga", "Ga", "N", "N", "N", "N", "N", "N", "Ga", "Ga", "Ga", "Ga", "Ga", "Ga", "N", "N", "N", "Ga", "N", "N", "N", "N", "Ga", "Ga", "Ga", "Ga", "Ga", "Ga", "Ga", "N", "N", "N", "N", "N", "N", "N", "Ga", "Ga", "Ga", "Ga", "Ga", "Ga", "Ga", "N", "N", "N", "N", "N", "N", "N", "Ga", "Ga", "Ga", "Ga", "Ga", "Ga", "Ga", "N", "N", "N", "N", "N", "N", "N", "Ga", "Ga", "Ga", "Ga", "Ga", "Ga", "Ga", "N", "N", "N", "N", "N", "N", "N", "Ga", "Ga", "Ga", "Ga", "Ga", "Ga", "Ga", "N", "N", "N", "N", "N", "N", "N", "Ga", "Ga", "Ga", "Ga", "Ga", "Ga", "Ga", "N", "N", "N", "N", "N", "N", "N", "Ga", "Ga", "Ga", "Ga", "Ga", "Ga", "Ga", "N", "N", "N", "N", "N", "N", "N", "Ge", "Ge", "Ge", "Ta", "Ta", "Ta", "Ta", "Ge", "Ge", "Ge", "Ta", "Ge", "Ge", "Ge", "Ta", "Ge", "Ta", "Ge", "Ge", "Ge", "Ta", "Ta", "Ta", "Ge", "Ge", "Ge", "Ge", "Ge", "Ge", "Ge", "Ge", "Ge", "Ta", "Ta", "Ta", "Ge", "Ge", "Ge", "Ta", "Ta", "Ta", "Ge", "Ge", "Ge"], "cartesian_positions_angstrom": [[-7.442, -10.12, -15.612], [-3.592, -3.726, -15.632], [-6.763, -7.421, -15.561], [-1.031, -2.799, -15.537], [-4.218, -6.498, -15.544], [-6.293, -4.63, -15.575], [-4.723, -9.274, -15.544], [-2.006, -8.306, -15.474], [-1.516, -5.527, -15.57], [-4.755, -2.828, -13.563], [-7.821, -6.42, -13.419], [-2.779, -4.654, -13.19], [-3.117, -7.398, -13.279], [-7.222, -3.729, -13.043], [-5.717, -8.445, -13.159], [-1.87, -1.823, -13.131], [-5.267, -5.598, -13.229], [-8.479, -9.157, -13.166], [-3.215, -7.345, -10.092], [-4.801, -2.744, -10.869], [-4.815, -8.299, -10.722], [-6.409, -5.512, -10.75], [-8.018, -8.235, -10.736], [-3.191, -5.486, -10.704], [-7.973, -2.732, -10.715], [-1.595, -2.713, -10.632], [-4.806, -4.604, -10.075], [-7.989, -10.082, -10.066], [-6.401, -7.354, -10.064], [-3.205, -1.829, -10.026], [-1.619, -4.559, -10.022], [-7.973, -4.567, -10.015], [-4.798, -4.59, -8.128], [-7.977, -10.108, -8.123], [-6.392, -7.349, -8.104], [-3.208, -1.834, -8.094], [-1.605, -4.587, -8.071], [-7.979, -4.584, -8.07], [-7.982, -2.738, -7.461], [-3.205, -5.513, -7.464], [-4.796, -8.27, -7.462], [-3.204, -7.352, -8.096], [-1.607, -2.746, -7.443], [-4.801, -2.756, -7.462], [-7.979, -8.272, -7.456], [-6.384, -5.512, -7.458], [-7.975, -8.279, -5.507], [-6.38, -5.517, -5.508], [-4.792, -2.758, -5.514], [-4.79, -8.277, -5.508], [-3.198, -5.517, -5.509], [-1.602, -2.753, -5.498], [-0.005, 0.012, -5.508], [-1.601, -4.598, -4.868], [-7.975, -4.593, -4.868], [-7.976, -10.119, -4.866], [-6.382, -7.357, -4.866], [-4.788, -4.597, -4.866], [-3.198, -1.835, -4.867], [-3.195, -7.357, -4.867], [-1.594, -4.602, -2.917], [-7.971, -4.602, -2.917], [-7.971, -10.125, -2.917], [-6.377, -7.363, -2.917], [-4.783, -4.602, -2.917], [-3.188, -1.841, -2.917], [-3.188, -7.363, -2.917], [-7.971, -8.284, -2.277], [-6.377, -5.522, -2.277], [-4.783, -2.761, -2.277], [-4.783, -8.284, -2.277], [-3.188, -5.522, -2.277], [-1.594, -2.761, -2.277], [0.0, 0.0, -2.277], [-7.971, -8.284, -0.32], [-6.377, -5.522, -0.32], [-4.783, -2.761, -0.32], [-4.783, -8.284, -0.32], [-3.188, -5.522, -0.32], [-1.594, -2.761, -0.32], [0.0, 0.0, -0.32], [-1.594, -4.602, 0.32], [-7.971, -4.602, 0.32], [-7.971, -10.125, 0.32], [-6.377, -7.363, 0.32], [-4.783, -4.602, 0.32], [-3.188, -1.841, 0.32], [-3.188, -7.363, 0.32], [-1.594, -4.602, 2.277], [-7.971, -4.602, 2.277], [-7.971, -10.125, 2.277], [-6.377, -7.363, 2.277], [-4.783, -4.602, 2.277], [-3.188, -1.841, 2.277], [-3.188, -7.363, 2.277], [-7.971, -8.284, 2.917], [-6.377, -5.522, 2.917], [-4.783, -2.761, 2.917], [-4.783, -8.284, 2.917], [-3.188, -5.522, 2.917], [-1.594, -2.761, 2.917], [0.0, 0.0, 2.917], [-7.972, -8.278, 4.867], [-6.373, -5.519, 4.863], [-4.78, -2.759, 4.87], [-4.783, -8.274, 4.865], [-3.191, -5.523, 4.862], [-1.593, -2.757, 4.87], [-0.001, 0.002, 4.868], [-1.603, -4.603, 5.504], [-7.963, -4.602, 5.51], [-7.972, -10.12, 5.501], [-6.378, -7.355, 5.512], [-4.78, -4.603, 5.514], [-3.186, -1.828, 5.503], [-3.188, -7.359, 5.517], [-7.974, -10.116, 7.445], [-3.187, -1.809, 7.45], [-1.614, -4.612, 7.449], [-7.95, -4.606, 7.459], [-6.375, -7.342, 7.463], [-4.774, -4.608, 7.466], [-3.194, -7.355, 7.469], [-1.594, -2.763, 8.047], [-4.776, -2.755, 8.051], [-0.002, -0.002, 8.088], [-7.977, -8.266, 8.074], [-4.79, -8.253, 8.124], [-6.36, -5.514, 8.152], [-3.196, -5.528, 8.158], [-1.612, -2.784, 9.966], [-4.77, -2.722, 9.98], [-7.952, -2.764, 10.033], [-7.989, -8.265, 10.016], [-4.78, -8.223, 10.098], [-6.327, -5.514, 10.13], [-3.213, -5.557, 10.144], [-3.176, -1.798, 10.558], [-7.943, -10.108, 10.581], [-7.977, -4.637, 10.638], [-1.624, -4.602, 10.7], [-6.434, -7.371, 10.801], [-4.774, -4.493, 10.8], [-3.136, -7.416, 10.812], [-2.889, -1.807, 12.509], [-8.236, -5.032, 12.539], [-8.159, -9.886, 12.584], [-1.754, -4.509, 12.796], [-4.443, -3.919, 12.87], [-6.979, -7.445, 12.891], [-2.665, -8.026, 12.961], [-4.641, -6.436, 13.11], [-2.752, -3.325, 15.018], [-8.582, -7.978, 15.072], [-6.453, -9.774, 14.952], [-9.094, -10.678, 15.099], [-3.82, -8.86, 15.154], [-5.519, -4.23, 15.144], [-8.072, -5.143, 15.204], [-5.908, -7.014, 15.192], [-3.238, -6.063, 15.259], [-5.161, -2.854, 17.339], [-3.575, -7.5, 17.426], [-8.352, -6.592, 17.375], [-2.468, -1.958, 17.398], [-8.88, -9.292, 17.42], [-5.677, -5.619, 17.415], [-7.764, -3.743, 17.418], [-6.181, -8.417, 17.39], [-2.99, -4.652, 17.422], [-1.435, -2.899, 19.68], [-7.813, -10.26, 19.683], [-4.623, -6.575, 19.693], [-5.122, -9.295, 19.688], [-1.952, -5.594, 19.695], [-6.716, -4.666, 19.678], [-4.087, -3.781, 19.682], [-2.484, -8.385, 19.689], [-7.266, -7.474, 19.676], [-3.824, -8.818, 21.975], [-8.612, -7.891, 21.959], [-5.417, -4.232, 21.977], [-8.065, -5.154, 21.909], [-6.471, -9.787, 21.922], [-3.28, -6.08, 21.95], [-2.744, -3.356, 21.983], [-9.115, -10.71, 21.977], [-5.927, -7.03, 21.957]]}}], "notes_on_the_results": {"notes": ["the search could add or remove atoms at the chemical potentials given, as if from a reservoir, and the interface energy includes what that gained; had the two crystals been their only source, with pure elements left over, the same cells would give 1.99 J/m², or less if those elements reacted in turn"]}, "run_times": ["structure search with the learned potential PET-MAD, 2 runs (188 atoms): 1,152 to 1,159 s each on 16 vCPUs (AMD EPYC).", "r²SCAN relaxation in our DFT code, 2 runs (188 atoms): 421 to 461 s each on 16 vCPUs (AMD EPYC).", "r²SCAN single point in our DFT code (188 atoms): 1,552 s on 16 vCPUs (AMD EPYC).", "r²SCAN single point in our DFT code (188 atoms): 292 s on 16 vCPUs (Intel Xeon)."]}